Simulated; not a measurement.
{"formula": "HfTa2Mn3", "space_group": "P4/mmm", "property": "magnetic ground state among collinear orders", "method": {"name": "r²SCAN", "program": "dft", "known_error": "On metals of V to Ni other than oxides and halides in our tests, it told rightly whether a magnet has a net moment or is an antiferromagnet in 82 of 96, made strong magnets' net moments 14% too large on average, and gave moments to 13 of 22 that have no magnetic order. Its competing phases and elements may have used any of our builds. Put on one zero, their energies agreed within 0.13 meV per atom in nine of ten, but about one magnetic run in fifty ended in another state."}, "notes": ["The moments are spins alone, and a site's is that within a sphere whose radius is about 0.4 of its atom's shortest bond.", "A label such as Mn1 counts that element's sites, in the structure's order.", "The values with spin–orbit coupling rest on a further run, with no atom moved and the spins started along c. All the others leave it out.", "Moments that are too large can reverse the polarisation's sign, as they do in iron.", "In our tests r²SCAN made most magnetic metals' net moments too large, a few by over half. A weak moment can be several times too large, and even a large one may not be real."], "caution": "Some of these results are doubtful; see the notes after them.", "values": {"magnetic_order": "ferromagnetic", "kind_of_order_is_decided_in_this_method": true, "net_moment_μB_per_formula_unit": 0.47, "magnetisation_T": 0.063, "site_moments_μB": {"Hf": -0.08, "Ta": -0.11, "Mn1": 0.32, "Mn2": 0.32}, "spin_polarisation_at_fermi_level_percent": -59, "with_spin_orbit": {"sizes_of_spin_moments_μB": {"Mn": 0.3}, "net_spin_moment_μB_per_formula_unit": 0.45}, "without_it_on_the_same_k_points": {"sizes_of_spin_moments_μB": {"Mn": 0.31}, "net_spin_moment_μB_per_formula_unit": 0.48}, "list_of_orders": [{"order": "parallel spins", "energy_meV_per_magnetic_atom": 0}, {"order": "spins opposed in all of the Mn2–Mn2 pairs at 3.28 Å (0.2 μB on Mn)", "energy_meV_per_magnetic_atom": 3.2}, {"order": "no moments", "energy_meV_per_magnetic_atom": 5.9}]}, "structure": {"cell": {"a": 3.072, "c": 9.253}, "sites": [["Hf", "1a", 0, 0, 0], ["Ta", "2g", 0, 0, 0.3348], ["Mn", "1d", 0.5, 0.5, 0.5], ["Mn", "2h", 0.5, 0.5, 0.1775]], "relaxed_in": "r²SCAN", "starting_structure": "a calculated one from the Alexandria database"}, "ground_state": {"method": "r²SCAN", "program": "dft", "energy_above_hull_meV_per_atom": 65}, "notes_on_the_results": {"notes": ["By their coarse meshes of k-points, the list's energies can be several meV off.", "The polarisation is averaged over about 0.1 eV, and is negative since it favours the minority spin.", "DFT often gives a metal weak moments that the real one lacks, so this one's may not be real.", "This is the lowest state found from 19 collinear starts. The list's distances and energies, per Mn, are from rougher runs with fewer k-points, on the structure relaxed from parallel spins. With the full k-points, and relaxed only where that promised a gain, the best other state, which has no moments, lies 6.9 meV per Mn higher. An order that turns over less often, as with two layers up and two down, or unevenly, as with one spin in four, lies closer to parallel spins, at +4.4 meV per Mn with the full k-points, but isn't counted as the best other state."]}}